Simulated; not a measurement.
{"formula": "C2H12CuN8O8", "space_group": "C2/c", "property": "refractive index and optical absorption", "method": {"name": "r²SCAN+rVV10 by independent particles, moved to HSE06's gap, without excitons, local fields, phonons or spin–orbit coupling", "program": "dft", "known_error": "We have no test on magnets, and in our tests on 54 other crystals with direct gaps over 1.2 eV, it missed the refractive index measured below the gap by 3% on average."}, "notes": ["In a magnet one shift for all transitions is crude, and those within an ion's own shell, which colour many such crystals, are missing. Local fields, which are strong in a molecule or a molecular ion, would lower the index most along its bonds, and can halve the birefringence, though they hardly changed a carbonate's.", "The onsets share the error of HSE06's gap. In our tests on nine magnetic oxides of copper, HSE06's gap was always wider than the measured one, by 1.4 eV on average.", "Coordinates of k are in the reciprocal axes of the conventional cell.", "The remaining notes are on the crystal's structure and ground state.", "Without a U, the gap in r²SCAN+rVV10 of a compound with moments on an open d shell can be several times too narrow.", "r²SCAN+rVV10 can choose the wrong magnetic order, or give one to a crystal that really has none."], "caution": "The crystal's structure or ground state is in some doubt; see the notes after the results.", "structure": {"cell": {"a": 12.684, "b": 9.986, "c": 8.985, "beta": 108.51}, "sites": [["Cu", "4e", 0, 0.174, 0.25], ["C", "8f", 0.0556, 0.3117, 0.746], ["O", "8f", 0.0008, 0.1692, 0.542], ["O", "8f", 0.1065, 0.4534, 0.9504], ["O", "8f", 0.1667, 0.2538, 0.5962], ["O", "8f", 0.2388, 0.3678, 0.8748], ["N", "8f", 0.0778, 0.2429, 0.6256], ["N", "8f", 0.1097, 0.3159, 0.245], ["N", "8f", 0.1209, 0.0345, 0.3061], ["N", "8f", 0.1386, 0.3798, 0.8596], ["H", "8f", 0.0755, 0.3871, 0.1629], ["H", "8f", 0.1004, 0.0454, 0.8619], ["H", "8f", 0.14, 0.3608, 0.3517], ["H", "8f", 0.1372, 0.0018, 0.2085], ["H", "8f", 0.1752, 0.2754, 0.2184], ["H", "8f", 0.1937, 0.0723, 0.3784]], "relaxed_in": "r²SCAN+rVV10", "starting_structure": "a measured one from the Crystallography Open Database"}, "values": {"refractive_index_at_long_wavelengths": 1.79, "electronic_permittivity": 3.2, "refractive_index_at_589_nm": 1.86, "refractive_index_at_589_nm_by_polarisation": {"along b": 1.76, "nearly perpendicular to the bc plane": 1.89, "at 5° from c": 1.92}, "birefringence_at_long_wavelengths": 0.148, "birefringence_at_589_nm": 0.164, "abbe_number": 13, "onset_of_direct_absorption_at_1_per_μm_eV": 3.12, "onset_above_band_gap_eV": 0.08, "onset_of_direct_absorption_at_10_per_μm_eV": 3.74, "direct_absorption_at_589_nm_per_μm": 0, "efficiency_of_an_ideal_solar_cell_0.5_μm_thick_by_direct_absorption_percent": 2.1}, "ground_state": {"method": "r²SCAN+rVV10", "program": "dft", "energy_above_hull_meV_per_atom": 464, "magnetic_order": "ferromagnetic", "kind_of_order_is_decided_in_this_method": false}, "notes_on_the_results": {"notes": ["Every transition is moved up by 1.53 eV, which makes the least direct gap 3.08 eV, as in HSE06. The band gap in HSE06 is 3.04 eV, and without a phonon or the flip of a spin nothing is absorbed between the two.", "The transition across r²SCAN+rVV10's least direct gap, at the zone-boundary point k = (1, 0, 0), is forbidden or nearly so: its Kane energy 2|p|²/m is under 0.01 eV. The first transition at that point whose mean Kane energy is 1 eV or more lies 1.02 eV higher.", "The polarisations' onsets lie close together: their spread, from where one reaches 1 per μm to where all do, is 0.04 eV.", "Up to 10 eV, the mean ε₂, smoothed by 0.1 eV, has 7 peaks, of which the lowest in energy and the most prominent are 0.33 at 3.2 eV, 5.0 at 4.2 eV, 6.3 at 5.8 eV and 1.5 at 7.1 eV.", "Sunlight (AM1.5G) offers 1.6 mA/cm² above the band gap of 3.04 eV, of which a film 500 nm thick on a mirror, with no reflection at its front, absorbs 0.8. With only the radiative loss of a perfect absorber with that gap, a film's efficiency would be 2.1%.", "The remaining notes are on the crystal's structure and ground state.", "Its volume ends 7% smaller than in the measured structure from which it began. The calculation leaves out thermal and zero-point expansion.", "The magnetic order is undecided, since the lowest states are too close to rank with confidence.", "The gap depends on the order: in r²SCAN+rVV10 and on the same k-points, another state, with opposed spins and no net moment, has a gap that is 0.06 eV wider."]}, "run_times": {"this_property": ["HSE06 single point with band energies (62 atoms, 18 k-points, bands at 5 k-points, spin-polarised): 93 s on 16 vCPUs (AMD EPYC).", "r²SCAN+rVV10 single point with independent-particle optics (62 atoms, 96 k-points, 48-point k-mesh for the optics, 267 bands, k·p interpolation between the k-points, spin-polarised): 1.8 min on 16 vCPUs (AMD EPYC).", "r²SCAN+rVV10 single point with independent-particle optics (62 atoms, 96 k-points, 1 k-point for the optics, 78 empty bands, spin-polarised): 2.3 min on 16 vCPUs (AMD EPYC).", "Together these used 90 vCPU-minutes."]}}